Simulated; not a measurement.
{"material": "amorphous B₀.₉Ga₀.₁O₁.₅ on 4H-SiC", "family": "amorphous insulators on GaN and silicon carbide", "design": {"channel": "4H-SiC", "host": "B", "guest": "Ga", "share": 0.1, "nitrogen": 0}, "what": "one cell of amorphous B₀.₉Ga₀.₁O₁.₅", "formula": "Ga5B47O78", "method": "Quenched from the melt with the learned potential PET-MAD, which also gave the vibrations, and relaxed with its cell in r²SCAN (our DFT code). The gap with vibrations is from one snapshot, so its difference from the gap at rest is noisy. A gap is at Γ. It passes over one filled level for every 20 anions, and up to as many empty ones that are spread over fewer than ten atoms. The optical permittivity is from r²SCAN in VASP.", "check_against_measurements": {"summary": "Barriers for holes were compared with 18 photoemission values from three groups, mostly of simple oxides on GaN. A change of insulator within one group's values was 0.63 eV off, against 1.03 eV for predicting no change, but among the metal oxides alone it was hardly better than predicting no change. Barriers for electrons failed the same check (1.6 eV off, no better than no change), and oxynitrides, the interface's own dipole and the other properties are unchecked.", "properties": {"barrier for holes": {"bar": "missed, with an error in a change of 0.63 eV, where 0.5 was allowed and predicting no change gives 1.03", "least_change_taken_as_resolved": "0.65 eV"}}, "failed": {"barrier for electrons": "an error in a change of 1.63 eV, against a bar of 0.50 and 1.60 for predicting no change"}}, "known_limit": "Against 12 measured cases on GaN and SiC, ten of this method's conduction edges were within about 0.8 eV, as often high as low. MgO's was about 3 eV too low, and that of an oxide of Al and Ti 1.5 eV too high. So a change in the barrier for electrons between insulators was no better than predicting none.", "caveats": ["By our own rule, a cell is partly crystallised if its cations' strongest Bragg peak is over half a perfect crystal's. Glassy ones have 0.15 to 0.4 of it, and some lie between.", "The hybrid's gaps of these glasses can miss those of real films by about 2 eV either way. Silica's is 9.9 eV against a measured 8.9 (Afanas'ev and Stesmans, 2000), and MgO's barriers on GaN are 2.3 eV for holes and 0.1 for electrons, against a measured 1.2 and 2.8 (Supardan and colleagues, 2019)."], "quench_ps": 13.8, "partly_crystallised": false, "density_g_cm3": 1.657, "optical_permittivity_zz": 1.924, "gap_ev": {"r2scan": 5.259, "hse06": 6.455, "dielectric_dependent_pbe0": 10.078, "dielectric_dependent_pbe0_with_vibrations": 10.021}, "cations": {"B": {"anions_around": 3.021, "median_bond_angstrom": 1.369}, "Ga": {"anions_around": 4.0, "median_bond_angstrom": 1.821}}, "largest_force_left_ev_angstrom": 0.067, "structure_from_learned_potential": {"lattice_angstrom": [[12.756, 0.0, 0.0], [0.0, 12.756, 0.0], [0.0, 0.0, 12.756]], "sites_fractional": [["B", 0.8092, 0.6253, 0.7821], ["Ga", 0.4501, 0.2357, 0.7301], ["B", 0.7762, 0.6473, 0.5994], ["O", 0.011, 0.9982, 0.9586], ["O", 0.7009, 0.0627, 0.0038], ["B", 0.7212, 0.1387, 0.3455], ["B", 0.7763, 0.3156, 0.4199], ["O", 0.4695, 0.7153, 0.3664], ["B", 0.8282, 0.4798, 0.6671], ["O", 0.4601, 0.4258, 0.5718], ["O", 0.884, 0.3257, 0.2145], ["B", 0.6979, 0.0072, 0.479], ["O", 0.805, 0.0581, 0.6807], ["O", 0.7359, 0.1409, 0.2431], ["B", 0.3118, 0.8646, 0.6111], ["O", 0.7574, 0.6318, 0.2033], ["B", 0.3683, 0.3863, 0.379], ["O", 0.2737, 0.1005, 0.2584], ["O", 0.7785, 0.6872, 0.6996], ["O", 0.2847, 0.8217, 0.7062], ["O", 0.2487, 0.7301, 0.2687], ["O", 0.0051, 0.0502, 0.7838], ["Ga", 0.8525, 0.1925, 0.1758], ["B", 0.671, 0.4747, 0.4253], ["B", 0.4845, 0.2286, 0.0743], ["O", 0.0353, 0.3435, 0.3262], ["O", 0.9657, 0.1252, 0.2363], ["B", 0.5557, 0.7669, 0.3975], ["O", 0.7838, 0.9462, 0.487], ["Ga", 0.9489, 0.6897, 0.0665], ["O", 0.4381, 0.4726, 0.3917], ["O", 0.9284, 0.0524, 0.5413], ["B", 0.2555, 0.6364, 0.2118], ["O", 0.3922, 0.824, 0.5532], ["O", 0.6526, 0.1976, 0.8881], ["O", 0.1499, 0.2896, 0.1877], ["B", 0.3757, 0.9016, 0.085], ["O", 0.3617, 0.1492, 0.8313], ["O", 0.836, 0.5226, 0.7657], ["O", 0.8671, 0.0259, 0.0743], ["O", 0.8477, 0.3776, 0.6474], ["O", 0.6902, 0.3741, 0.8915], ["B", 0.617, 0.3023, 0.8644], ["B", 0.2178, 0.1233, 0.3492], ["O", 0.5913, 0.8898, 0.9064], ["O", 0.6544, 0.7403, 0.3647], ["B", 0.2872, 0.8187, 0.2272], ["B", 0.5386, 0.0565, 0.6002], ["B", 0.052, 0.9517, 0.3986], ["Ga", 0.4625, 0.5987, 0.2855], ["B", 0.4973, 0.4759, 0.4863], ["B", 0.9525, 0.0399, 0.8777], ["B", 0.3026, 0.005, 0.2228], ["O", 0.4106, 0.2014, 0.9991], ["O", 0.59, 0.5256, 0.4795], ["O", 0.8681, 0.3618, 0.3965], ["O", 0.8003, 0.5431, 0.5834], ["O", 0.4571, 0.2892, 0.1572], ["O", 0.8902, 0.2831, 0.8066], ["O", 0.6914, 0.3742, 0.4534], ["B", 0.8883, 0.9728, 0.4811], ["O", 0.2439, 0.0715, 0.4406], ["O", 0.1223, 0.9305, 0.4756], ["B", 0.188, 0.3695, 0.1281], ["B", 0.5067, 0.9426, 0.9419], ["O", 0.7463, 0.7128, 0.5225], ["O", 0.1532, 0.2071, 0.3549], ["O", 0.2943, 0.3677, 0.1068], ["B", 0.211, 0.9873, 0.4948], ["B", 0.1105, 0.2788, 0.2869], ["O", 0.1391, 0.9214, 0.7732], ["B", 0.677, 0.8999, 0.8432], ["B", 0.8799, 0.2902, 0.7018], ["O", 0.3409, 0.5747, 0.219], ["O", 0.3538, 0.2913, 0.6456], ["O", 0.5492, 0.8575, 0.4587], ["O", 0.5249, 0.3178, 0.8157], ["O", 0.4916, 0.0489, 0.923], ["B", 0.6408, 0.1468, 0.9855], ["O", 0.2648, 0.9565, 0.583], ["B", 0.9291, 0.3425, 0.3088], ["O", 0.3334, 0.338, 0.4673], ["B", 0.968, 0.9969, 0.0571], ["B", 0.284, 0.0738, 0.8067], ["O", 0.7175, 0.5212, 0.3428], ["B", 0.4225, 0.1291, 0.9245], ["B", 0.2434, 0.9011, 0.7647], ["O", 0.6631, 0.9555, 0.7506], ["O", 0.1707, 0.6144, 0.1507], ["B", 0.7467, 0.7188, 0.4154], ["O", 0.8354, 0.7056, 0.3594], ["O", 0.3346, 0.8137, 0.1295], ["B", 0.6812, 0.5759, 0.2556], ["B", 0.3798, 0.3514, 0.5641], ["O", 0.5841, 0.1948, 0.0637], ["B", 0.0197, 0.0365, 0.2284], ["O", 0.0315, 0.9753, 0.1402], ["B", 0.881, 0.1077, 0.6203], ["O", 0.6491, 0.0242, 0.5812], ["O", 0.4369, 0.8873, 0.9994], ["O", 0.184, 0.1029, 0.788], ["O", 0.853, 0.0721, 0.8908], ["B", 0.4695, 0.8898, 0.5204], ["O", 0.0819, 0.0033, 0.3119], ["O", 0.1257, 0.4437, 0.0846], ["B", 0.7136, 0.0101, 0.6773], ["O", 0.4677, 0.9926, 0.5573], ["O", 0.8853, 0.7916, 0.9936], ["O", 0.7668, 0.8478, 0.862], ["O", 0.8297, 0.202, 0.0271], ["O", 0.3144, 0.9719, 0.8084], ["B", 0.364, 0.337, 0.1804], ["O", 0.9492, 0.9214, 0.4122], ["O", 0.5284, 0.1392, 0.6606], ["O", 0.0382, 0.593, 0.0239], ["B", 0.8113, 0.0816, 0.9955], ["O", 0.341, 0.3529, 0.2847], ["O", 0.582, 0.5665, 0.2201], ["B", 0.1081, 0.0242, 0.7823], ["O", 0.8168, 0.6665, 0.8798], ["Ga", 0.7996, 0.2824, 0.912], ["O", 0.3552, 0.9989, 0.1273], ["O", 0.6627, 0.0574, 0.3947], ["B", 0.1137, 0.55, 0.0864], ["O", 0.9065, 0.2081, 0.6362], ["O", 0.281, 0.9141, 0.277], ["B", 0.8208, 0.7698, 0.9129], ["B", 0.8408, 0.6794, 0.2544], ["O", 0.7612, 0.209, 0.4176], ["O", 0.9303, 0.7016, 0.2035]]}, "structure_after_r2scan": {"lattice_angstrom": [[13.14, 0.113, 0.014], [0.113, 12.504, 0.133], [0.014, 0.133, 12.837]], "sites_fractional": [["B", 0.8122, 0.6425, 0.7865], ["Ga", 0.4425, 0.2303, 0.7231], ["B", 0.7669, 0.6706, 0.6082], ["O", 0.0027, 0.9968, 0.9537], ["O", 0.7037, 0.0584, 0.9926], ["B", 0.7279, 0.1364, 0.3423], ["B", 0.7885, 0.3153, 0.408], ["O", 0.4656, 0.7087, 0.3694], ["B", 0.8193, 0.497, 0.6698], ["O", 0.4648, 0.4044, 0.5555], ["O", 0.8827, 0.309, 0.2073], ["B", 0.7006, 0.0189, 0.4855], ["O", 0.7963, 0.0745, 0.6783], ["O", 0.7392, 0.1247, 0.241], ["B", 0.3053, 0.8546, 0.6153], ["O", 0.7564, 0.6511, 0.211], ["B", 0.374, 0.377, 0.3636], ["O", 0.2851, 0.1017, 0.2627], ["O", 0.778, 0.7096, 0.7071], ["O", 0.2662, 0.8107, 0.7055], ["O", 0.2596, 0.7293, 0.2784], ["O", 0.003, 0.0627, 0.7824], ["Ga", 0.8541, 0.1729, 0.1719], ["B", 0.6742, 0.47, 0.4179], ["B", 0.4738, 0.2075, 0.0619], ["O", 0.0341, 0.3373, 0.3079], ["O", 0.9682, 0.109, 0.2354], ["B", 0.5464, 0.7617, 0.4033], ["O", 0.7902, 0.9663, 0.4888], ["Ga", 0.9515, 0.7061, 0.0885], ["O", 0.4468, 0.4588, 0.3766], ["O", 0.9309, 0.0617, 0.5541], ["B", 0.2637, 0.6361, 0.2196], ["O", 0.3895, 0.8126, 0.5674], ["O", 0.6426, 0.1956, 0.8822], ["O", 0.1557, 0.2819, 0.1797], ["B", 0.4088, 0.8979, 0.1103], ["O", 0.3564, 0.1363, 0.8198], ["O", 0.8324, 0.5366, 0.7678], ["O", 0.8672, 0.0392, 0.0705], ["O", 0.8389, 0.3941, 0.6464], ["O", 0.6708, 0.3765, 0.8769], ["B", 0.6023, 0.3001, 0.8559], ["B", 0.2242, 0.1233, 0.3483], ["O", 0.6036, 0.881, 0.9112], ["O", 0.644, 0.7374, 0.3723], ["B", 0.3113, 0.8155, 0.2466], ["B", 0.54, 0.0482, 0.6088], ["B", 0.053, 0.952, 0.3978], ["Ga", 0.4677, 0.5978, 0.2797], ["B", 0.5016, 0.4589, 0.472], ["B", 0.9498, 0.0484, 0.8738], ["B", 0.3233, 0.0046, 0.2367], ["O", 0.4029, 0.1773, 0.9889], ["O", 0.5894, 0.5125, 0.4694], ["O", 0.874, 0.3671, 0.3818], ["O", 0.7862, 0.5644, 0.5897], ["O", 0.4474, 0.2729, 0.1406], ["O", 0.8777, 0.299, 0.8076], ["O", 0.703, 0.3684, 0.4451], ["B", 0.8926, 0.9891, 0.4875], ["O", 0.2464, 0.0709, 0.4407], ["O", 0.1207, 0.9366, 0.4771], ["B", 0.1891, 0.3685, 0.1236], ["B", 0.5195, 0.9321, 0.9473], ["O", 0.7342, 0.738, 0.5316], ["O", 0.1499, 0.1991, 0.347], ["O", 0.2908, 0.365, 0.096], ["B", 0.2103, 0.9863, 0.4948], ["B", 0.1102, 0.2717, 0.2754], ["O", 0.1265, 0.923, 0.7643], ["B", 0.6858, 0.9056, 0.8503], ["B", 0.8714, 0.3054, 0.7031], ["O", 0.3488, 0.5742, 0.2159], ["O", 0.351, 0.2789, 0.6303], ["O", 0.5377, 0.8504, 0.4665], ["O", 0.5095, 0.3116, 0.8124], ["O", 0.4853, 0.0284, 0.9031], ["B", 0.6365, 0.1396, 0.977], ["O", 0.2641, 0.9495, 0.5802], ["B", 0.9305, 0.3354, 0.2956], ["O", 0.337, 0.328, 0.4511], ["B", 0.9614, 0.9942, 0.0518], ["B", 0.2753, 0.0668, 0.7993], ["O", 0.7183, 0.5251, 0.3397], ["B", 0.4176, 0.1097, 0.9106], ["B", 0.2269, 0.894, 0.7609], ["O", 0.6685, 0.9652, 0.7597], ["O", 0.1759, 0.6152, 0.1685], ["B", 0.7345, 0.732, 0.4249], ["O", 0.8225, 0.7217, 0.3711], ["O", 0.3726, 0.8079, 0.1587], ["B", 0.6826, 0.5882, 0.2569], ["B", 0.3814, 0.3369, 0.5478], ["O", 0.5716, 0.1733, 0.0534], ["B", 0.0189, 0.017, 0.2232], ["O", 0.0198, 0.958, 0.1328], ["B", 0.8777, 0.1202, 0.6259], ["O", 0.6486, 0.0185, 0.5858], ["O", 0.4676, 0.8832, 0.0252], ["O", 0.1798, 0.1038, 0.7792], ["O", 0.8539, 0.0847, 0.8863], ["B", 0.4654, 0.8789, 0.5357], ["O", 0.0842, 0.9766, 0.3002], ["O", 0.1265, 0.4501, 0.0927], ["B", 0.7128, 0.018, 0.6813], ["O", 0.4697, 0.9785, 0.581], ["O", 0.8857, 0.8012, 0.0066], ["O", 0.7786, 0.8631, 0.8702], ["O", 0.8118, 0.2094, 0.0219], ["O", 0.2977, 0.9604, 0.8067], ["B", 0.3607, 0.328, 0.1663], ["O", 0.9511, 0.9386, 0.4173], ["O", 0.5304, 0.1376, 0.6599], ["O", 0.0418, 0.6103, 0.0471], ["B", 0.8082, 0.0924, 0.988], ["O", 0.3449, 0.3481, 0.2699], ["O", 0.5879, 0.5786, 0.2174], ["B", 0.1018, 0.0294, 0.7756], ["O", 0.83, 0.6787, 0.8837], ["Ga", 0.7841, 0.2933, 0.9067], ["O", 0.3834, 0.9974, 0.1478], ["O", 0.6606, 0.0724, 0.4043], ["B", 0.1167, 0.5583, 0.1029], ["O", 0.9014, 0.2221, 0.6407], ["O", 0.3004, 0.9132, 0.293], ["B", 0.8296, 0.7812, 0.9214], ["B", 0.8338, 0.6963, 0.2672], ["O", 0.7826, 0.206, 0.402], ["O", 0.9244, 0.7179, 0.2226]]}, "run_times": ["r²SCAN and HSE06 on the channel's crystal in our DFT code (8 atoms): 8 s on 16 vCPUs (Intel Xeon).", "melt, quench and vibrations of the glass with PET-MAD, 6 runs (130 atoms): 2,469 to 3,295 s each on 4 vCPUs (AMD EPYC).", "r²SCAN relaxation of the glass in our DFT code, 6 runs (130 atoms): 175 to 1,091 s each on 16 vCPUs (AMD EPYC, Intel Xeon).", "levels of the glass in our DFT code, once with HSE06 and twice with dielectric-dependent PBE0, 6 runs (130 atoms): 273 to 951 s each on 16 vCPUs (AMD EPYC, Intel Xeon).", "melt and quench of the insulator on the channel with PET-MAD, 10 runs (305 atoms): 729 to 2,109 s each on 16 vCPUs (AMD EPYC, Intel Xeon).", "r²SCAN relaxation of the stack in our DFT code, 10 runs (401 atoms): 238 to 690 s each on 16 vCPUs (Intel Xeon)."]}